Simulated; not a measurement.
{"formula": "YMgNi2Ge2", "space_group": "P-3m1", "property": "orbital make-up of the electronic states", "method": {"name": "r²SCAN, with Löwdin's projections of the states", "program": "our DFT code", "known_error": "In our tests on 61 crystals, our DFT code and VASP agreed within 0.05 eV on a centre and 1 point on a share nine times in ten, but another choice of orbitals often changes a share by 10 to 60% of itself, and typically moves a centre by 0.1 eV, or by 0.3 for an early metal's d and 0.7 for a metal's p."}, "notes": ["Our DFT code projects the states on free atoms' orbitals, made orthogonal by Löwdin's method, and our own script averages over energy, so counts and shares are approximate.", "A shell's centre is the mean energy of the middle 80% of its filled states, over all its element's atoms, and its marks are the means around their 10% and 90% points. Its count includes its share of the bonds, so a formally empty shell has one too.", "Energies are from the Fermi level, and states are counted down to −12 eV, or −17 for Y 4d, Ge 4s and Ge 4p. A shell may have gaps between its marks, so its centre is a mean and needn't be a level. Weight in a distant band can pull a mark far out, and the centre too.", "Densities of states are of both spins, and are converged to about 5%, except beside narrow peaks and in dips. Those at the Fermi level are averaged over about 0.1 eV, so beside a steep edge they take in its tail.", "The rest of the states lies in shells that aren't named, such as most elements' outer s, or in no orbital, as between the atoms. Most metals' empty p shells aren't projected on, so their neighbours' counts and shares take in part of that weight.", "The d shell of Y is wide enough to take in part of the neighbours' states, so its weight in the filled states and at the Fermi level can be too high."], "values": {"filled_shells": {"Y 4d": {"electrons_per_atom": 2.1, "centre_eV": -2.47, "lower_mark_eV": -7.5, "upper_mark_eV": -0.3}, "Ni 3d": {"electrons_per_atom": 8.9, "centre_eV": -1.93, "lower_mark_eV": -3.3, "upper_mark_eV": -0.9}, "Ge 4s": {"electrons_per_atom": 1.5, "centre_eV": -9.17, "lower_mark_eV": -10.5, "upper_mark_eV": -5.5}, "Ge 4p": {"electrons_per_atom": 3.5, "centre_eV": -3.25, "lower_mark_eV": -5.3, "upper_mark_eV": -0.7}}, "states_at_the_fermi_level_per_eV_per_atom": 0.49, "mean_states_per_eV_per_atom_in_ranges_from_the_fermi_level": {"−1.5 to 0 eV": 0.74, "−0.3 to 0 eV": 0.57, "0 to 0.3 eV": 0.46, "0 to 1.5 eV": 0.32}, "shares_at_the_fermi_level_percent": {"Ni 3d": 38, "Ge 4p": 32, "Y 4d": 21, "Ge 4s": 1, "the rest": 7}, "states_at_the_fermi_level_per_eV_per_atom_of_its_element": {"Y 4d": 0.63, "Ni 3d": 0.56, "Ge 4s": 0.02, "Ge 4p": 0.47}}, "structure": {"cell": {"a": 4.116, "c": 6.663}, "sites": [["Y", "1a", 0, 0, 0], ["Mg", "1b", 0, 0, 0.5], ["Ni", "2d", "1/3", "2/3", 0.3253], ["Ge", "2d", "1/3", "2/3", 0.7186]], "relaxed_in": "r²SCAN", "starting_structure": "a calculated one from the Alexandria database"}, "ground_state": {"method": "r²SCAN", "program": "our DFT code", "energy_above_hull_meV_per_atom": 10, "magnetic_order": "none"}, "notes_on_the_results": {"notes": ["Within 1.5 eV of the Fermi level the density of states, per eV and atom and averaged over about 0.1 eV, is highest (2.52) at the lower end of that range. Within 1.5 eV of the Fermi level it is lowest (0.091) at the upper end of that range."]}, "run_times": {"this_property": ["Our DFT code, r²SCAN single point with density of states (6 atoms, 600 k-points, 3,240-point k-mesh for the density of states): 13 s on 16 vCPUs (AMD EPYC)."]}}